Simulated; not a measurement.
{"formula": "TlBa2CuHgO5", "space_group": "I4mm", "property": "relaxed structure and formation energy", "method": {"name": "r²SCAN", "program": "dft", "known_error": "On oxides and halides in our tests, it missed measured formation enthalpies by 0.07 eV per atom and volumes by 1% on average. Its competing phases and elements may have used any of our builds. Put on one zero, their energies agreed within 0.13 meV per atom in nine of ten, but about one magnetic run in fifty ended in another state."}, "notes": ["A learned potential took the relaxation's first steps, and DFT finished it. No distortion of lower symmetry was looked for, except any that an order of spins or orbitals brings, so the crystal may be unstable against one.", "The values with spin–orbit coupling rest on a further run, with no atom moved and the spins started along c. All the others leave it out.", "The hull is built from a list of measured and predicted phases of these elements, in the same method. Most of those were relaxed by a learned potential and then loosely by DFT, which in a few left the potential's cell as it was.", "In our tests the cohesive energies of 22 transition metals missed by 0.4 eV per atom on average, and a compound carries its elements' errors in proportion.", "Without spin–orbit coupling, which lowers free atoms of Tl, Pb, Bi and Po, the cohesive energy is too high.", "A label such as Ba1 counts that element's sites, in the structure's order.", "Our list of phases has no other structure of this formula, so none was compared.", "r²SCAN binds monovalent Cu in oxides too weakly against divalent Cu and the metal, by about 0.1 eV for each Cu atom in our test against measurement. So it makes Cu₂O unstable against CuO and Cu, though the real one is stable.", "Without a U, r²SCAN can turn an insulating oxide or halide with moments into a metal.", "r²SCAN can give a metal moments that are too large, or that the real one lacks, and can choose the wrong order."], "caution": "Some of these results are doubtful; see the notes after them.", "structure": {"cell": {"a": 3.933, "c": 22.804}, "sites": [["Tl", "2a", 0, 0, 0], ["Ba", "2a", 0, 0, 0.2192], ["Ba", "2a", 0, 0, 0.3855], ["Cu", "2a", 0, 0, 0.8101], ["Hg", "2a", 0, 0, 0.5937], ["O", "2a", 0, 0, 0.506], ["O", "2a", 0, 0, 0.6801], ["O", "2a", 0, 0, 0.9012], ["O", "4b", 0, 0.5, 0.3004]], "relaxed_in": "r²SCAN", "before_relaxation": {"source": "a calculated one from the Materials Project", "space_group": "I4mm", "cell": {"a": 3.911, "c": 24.055}, "sites": [["Tl", "2a", 0, 0, 0], ["Ba", "2a", 0, 0, 0.2183], ["Ba", "2a", 0, 0, 0.3841], ["Cu", "2a", 0, 0, 0.8052], ["Hg", "2a", 0, 0, 0.5946], ["O", "2a", 0, 0, 0.5098], ["O", "2a", 0, 0, 0.6781], ["O", "2a", 0, 0, 0.9078], ["O", "4b", 0, 0.5, 0.2975]]}}, "values": {"formation_energy_eV_per_atom": -1.555, "energy_above_hull_meV_per_atom": 62, "cohesive_energy_eV_per_atom": 4.03, "band_gap_eV": 0.0, "states_at_fermi_level_per_eV_per_atom": 0.14, "unenhanced_sommerfeld_coefficient_mJ_per_K2_per_mol_of_atoms": 0.34, "density_g_per_cm3": 7.75, "volume_Å3_per_atom": 17.63, "magnetic_order": "antiferromagnetic", "kind_of_order_is_decided_in_this_method": true, "net_moment_μB_per_formula_unit": 0.0, "formation_energy_with_spin_orbit_eV_per_atom": -1.548, "band_gap_with_spin_orbit_eV": 0.0, "states_at_fermi_level_with_spin_orbit_per_eV_per_atom": 0.15, "dimensions_of_bonding": 3, "is_polar": true, "nearest_neighbours_Å": {"Hg–O": 1.97, "Cu–O": 1.98, "Tl–O": 2.25, "Ba–O": 2.7}, "neighbours": {"Tl": "5 O (1 at 2.25 and 4 at 2.78 Å) [TlO₅ square pyramid]", "Ba1": "8 O (4 at 2.70 and 4 at 2.92 Å)", "Ba2": "9 O (1 at 2.75, 4 at 2.76 and 4 at 2.80 Å)", "Cu": "5 O (4 at 1.98 and 1 at 2.08 Å) [CuO₅ square pyramid]", "Hg": "2 O at 1.97 and 2.00 Å (180° apart)", "O1": "1 Hg at 2.00 Å, 1 Ba at 2.75 Å and 4 Tl at 2.78 Å", "O2": "1 Hg at 1.97 Å and 4 Ba at 2.92 Å", "O3": "1 Cu at 2.08 Å, 1 Tl at 2.25 Å (Cu–O–Tl 180°) and 4 Ba at 2.80 Å", "O4": "2 Cu at 1.98 Å (167° apart) and 4 Ba (2 at 2.70 and 2 at 2.76 Å)"}, "shortest_distances_of_other_pairs_Å": {"Ba–Cu": 3.27, "Tl–Hg": 3.51, "Ba–Ba": 3.79, "Tl–Ba": 3.82, "Tl–Tl": 3.93, "Cu–Cu": 3.93, "Hg–Hg": 3.93, "Ba–Hg": 3.99}, "lowest_mixture_of_other_formulas": [{"formula": "Ba2CuHgO4", "space_group": "P4/mmm", "share_of_atoms": 0.56, "formation_energy_eV_per_atom": -1.827, "structure_is_from": "the Materials Project"}, {"formula": "Tl4O3", "space_group": "P2_1/m", "share_of_atoms": 0.14, "formation_energy_eV_per_atom": -0.727, "structure_is_from": "the Materials Project"}, {"formula": "BaHgO2", "space_group": "R-3m", "share_of_atoms": 0.12, "formation_energy_eV_per_atom": -1.778, "structure_is_from": "the Materials Project"}, {"formula": "Ba2Cu3O6", "space_group": "P2/m", "share_of_atoms": 0.11, "formation_energy_eV_per_atom": -1.609, "structure_is_from": "Alexandria"}, {"formula": "Tl2BaO4", "space_group": "Pnma", "share_of_atoms": 0.07, "formation_energy_eV_per_atom": -1.443, "structure_is_from": "the Materials Project"}], "energy_above_that_mixture_meV_per_atom": 62}, "notes_on_the_results": {"notes": ["The states at the Fermi level are averaged over about 0.1 eV. Its bands overlap so little that this average may be what gives it most of them, so they and the Sommerfeld coefficient are only rough.", "Through its 5 O, Tl shares edges with 4 Tl and 4 Ba, and corners with 4 Tl (Tl–O–Tl 174°) and 1 Cu. Through its 8 O, Ba1 shares faces with 5 Ba, edges with 4 Cu, and corners with 8 Ba. Through its 9 O, Ba2 shares faces with 5 Ba and 4 Cu, edges with 4 Tl, and corners with 8 Ba. Through its 5 O, Cu shares faces with 4 Ba, edges with 4 Ba, and corners with 1 Tl and 4 Cu (Cu–O–Cu 167°). That count leaves out Hg.", "The formation energy is relative to hcp Tl, bcc Ba, fcc Cu, solid Hg and O₂ molecules.", "Against the structure on which the magnetic orders were first compared, the lowest one's relaxation strains the crystal by up to 2.3% and shifts atoms by up to 0.12 Å.", "It has no gap, as the valence and conduction bands overlap, by at least 0.18 eV.", "With spin–orbit coupling it has no gap, as the valence and conduction bands overlap by at least 0.21 eV. Without it there is none, as they overlap by at least 0.18 eV. The two overlaps come from different k-points, so a change in them needn't all be the coupling's."]}, "run_times": {"relaxation_and_ground_state": ["r²SCAN single point, 8 runs: from 13 s (10 atoms, 128 k-points, light settings) to 32 s (20 atoms, 64 k-points, spin-polarised, light settings) on 4 vCPUs (AMD EPYC), summing to 3.0 min.", "r²SCAN single point, 10 runs (spin-polarised): from 13 s (10 atoms, 8×8×8 k-mesh, light settings) to 2.5 min (40 atoms, 128 k-points, light settings) on 16 vCPUs (AMD EPYC), summing to 7.2 min.", "r²SCAN relaxation, 3 runs (spin-polarised): from 28 s (10 atoms, 256 k-points, 6 steps) to 2.8 min (20 atoms, 128 k-points, 10 steps) on 16 vCPUs (AMD EPYC), summing to 4.7 min.", "r²SCAN single point with band energies, 2 runs (20 atoms, 270 k-points, spin-polarised): 62 s (bands at 13 k-points) and 1.7 min (bands at 116 k-points) on 16 vCPUs (AMD EPYC).", "r²SCAN single point with density of states (20 atoms, 60 k-points, 480-point k-mesh for the density of states, spin-polarised): 74 s on 16 vCPUs (AMD EPYC).", "r²SCAN+SOC single point with density of states (20 atoms, 60 k-points, 480-point k-mesh for the density of states): 12 min on 16 vCPUs (AMD EPYC).", "r²SCAN+SOC single point with band energies (20 atoms, 60 k-points, bands at 9 k-points): 3.2 min on 16 vCPUs (AMD EPYC).", "Together these used 8.6 vCPU-hours."]}}